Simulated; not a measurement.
{"formula": "C19H11NO3", "space_group": "P-1", "property": "electric field gradients and quadrupole couplings", "method": {"name": "r²SCAN+rVV10", "program": "dft", "known_error": "In our tests on 74 crystals, 83 quadrupole couplings of various elements lay typically 10% from the measured ones, and within 25% four times in five, though small ones can be far off."}, "notes": ["The gradients are for atoms at rest. Vzz is the tensor's principal value of largest size. A coupling is the size of eQVzz/h, for the isotope's tabulated quadrupole moment Q (Stone, IAEA, INDC(NDS)-0833, 2021). A site's number counts its element's sites in the structure's order.", "Our tests had no ²H, and no ¹⁴N in a molecule. Where water or a CH₃, NH₃ or NH₄ group turns, a measured coupling is an average, and can be far smaller.", "The remaining notes are on the crystal's structure and ground state.", "In a crystal of molecules, the gap in r²SCAN+rVV10 was typically 35 to 45% narrower than by G₀W₀ in our tests."], "caution": "Some of these results are doubtful; see the notes after them.", "values": {"sites": {"C1": {"Vzz_1e21_V_per_m2": 3.02, "asymmetry": 0.07}, "C2": {"Vzz_1e21_V_per_m2": 3.1, "asymmetry": 0.1}, "C3": {"Vzz_1e21_V_per_m2": 2.82, "asymmetry": 0.29}, "C4": {"Vzz_1e21_V_per_m2": 2.93, "asymmetry": 0.28}, "C5": {"Vzz_1e21_V_per_m2": 3.49, "asymmetry": 0.02}, "C6": {"Vzz_1e21_V_per_m2": 3.01, "asymmetry": 0.26}, "C7": {"Vzz_1e21_V_per_m2": 3.09, "asymmetry": 0.25}, "C8": {"Vzz_1e21_V_per_m2": 3.5, "asymmetry": 0.13}, "C9": {"Vzz_1e21_V_per_m2": 1.81, "asymmetry": 0.34}, "C10": {"Vzz_1e21_V_per_m2": 2.13, "asymmetry": 0.73}, "C11": {"Vzz_1e21_V_per_m2": 2.89, "asymmetry": 0.21}, "C12": {"Vzz_1e21_V_per_m2": 2.13, "asymmetry": 0.43}, "C13": {"Vzz_1e21_V_per_m2": 4.27, "asymmetry": 0.17}, "C14": {"Vzz_1e21_V_per_m2": -3.37, "asymmetry": 0.27}, "C15": {"Vzz_1e21_V_per_m2": 3.16, "asymmetry": 0.31}, "C16": {"Vzz_1e21_V_per_m2": 3.34, "asymmetry": 0.21}, "C17": {"Vzz_1e21_V_per_m2": 3.38, "asymmetry": 0.7}, "C18": {"Vzz_1e21_V_per_m2": -3.11, "asymmetry": 0.75}, "C19": {"Vzz_1e21_V_per_m2": 2.71, "asymmetry": 0.56}, "H1": {"Vzz_1e21_V_per_m2": 2.89, "asymmetry": 0.05, "isotope": "2H", "quadrupole_coupling_size_MHz": 0.2, "highest_NQR_line_MHz": 0.152}, "H2": {"Vzz_1e21_V_per_m2": 2.88, "asymmetry": 0.05, "isotope": "2H", "quadrupole_coupling_size_MHz": 0.199, "highest_NQR_line_MHz": 0.152}, "H3": {"Vzz_1e21_V_per_m2": 2.84, "asymmetry": 0.08, "isotope": "2H", "quadrupole_coupling_size_MHz": 0.196, "highest_NQR_line_MHz": 0.151}, "H4": {"Vzz_1e21_V_per_m2": 2.86, "asymmetry": 0.07, "isotope": "2H", "quadrupole_coupling_size_MHz": 0.198, "highest_NQR_line_MHz": 0.152}, "H5": {"Vzz_1e21_V_per_m2": 2.86, "asymmetry": 0.04, "isotope": "2H", "quadrupole_coupling_size_MHz": 0.197, "highest_NQR_line_MHz": 0.15}, "H6": {"Vzz_1e21_V_per_m2": 2.89, "asymmetry": 0.06, "isotope": "2H", "quadrupole_coupling_size_MHz": 0.199, "highest_NQR_line_MHz": 0.152}, "H7": {"Vzz_1e21_V_per_m2": 2.79, "asymmetry": 0.05, "isotope": "2H", "quadrupole_coupling_size_MHz": 0.193, "highest_NQR_line_MHz": 0.147}, "H8": {"Vzz_1e21_V_per_m2": 3.29, "asymmetry": 0.17, "isotope": "2H", "quadrupole_coupling_size_MHz": 0.228, "highest_NQR_line_MHz": 0.18}, "H9": {"Vzz_1e21_V_per_m2": 2.88, "asymmetry": 0.06, "isotope": "2H", "quadrupole_coupling_size_MHz": 0.199, "highest_NQR_line_MHz": 0.152}, "H10": {"Vzz_1e21_V_per_m2": 2.87, "asymmetry": 0.07, "isotope": "2H", "quadrupole_coupling_size_MHz": 0.198, "highest_NQR_line_MHz": 0.152}, "H11": {"Vzz_1e21_V_per_m2": 2.84, "asymmetry": 0.05, "isotope": "2H", "quadrupole_coupling_size_MHz": 0.196, "highest_NQR_line_MHz": 0.149}, "O1": {"Vzz_1e21_V_per_m2": 16.8, "asymmetry": 0.94, "isotope": "17O", "quadrupole_coupling_size_MHz": 10.4, "highest_NQR_line_MHz": 2.77}, "O2": {"Vzz_1e21_V_per_m2": -16.7, "asymmetry": 0.28, "isotope": "17O", "quadrupole_coupling_size_MHz": 10.4, "highest_NQR_line_MHz": 3.06}, "O3": {"Vzz_1e21_V_per_m2": -14.7, "asymmetry": 0.27, "isotope": "17O", "quadrupole_coupling_size_MHz": 9.12, "highest_NQR_line_MHz": 2.7}, "N": {"Vzz_1e21_V_per_m2": -7.7, "asymmetry": 0.18, "Vzz_axis": "at 79° to its shortest bond (to C)", "isotope": "14N", "quadrupole_coupling_size_MHz": 3.8, "highest_NQR_line_MHz": 3.02}}}, "structure": {"cell": {"a": 7.094, "b": 9.607, "c": 10.305, "alpha": 70.12, "beta": 83.72, "gamma": 77.84}, "sites": [["C", "2i", 0.0638, 0.4459, 0.2974], ["C", "2i", 0.1271, 0.4692, 0.1604], ["C", "2i", 0.1581, 0.1008, 0.0782], ["C", "2i", 0.1697, 0.9626, 0.3269], ["C", "2i", 0.1766, 0.3442, 0.405], ["C", "2i", 0.1965, 0.106, 0.944], ["C", "2i", 0.2118, 0.9653, 0.1892], ["C", "2i", 0.2167, 0.832, 0.4354], ["C", "2i", 0.2897, 0.9735, 0.9179], ["C", "2i", 0.3044, 0.3867, 0.1349], ["C", "2i", 0.3058, 0.6976, 0.4102], ["C", "2i", 0.3069, 0.8285, 0.1641], ["C", "2i", 0.3344, 0.9514, 0.7845], ["C", "2i", 0.3442, 0.8386, 0.0239], ["C", "2i", 0.3502, 0.6952, 0.2777], ["C", "2i", 0.3571, 0.2649, 0.3789], ["C", "2i", 0.3933, 0.3732, 0.0027], ["C", "2i", 0.3972, 0.779, 0.8168], ["C", "2i", 0.4178, 0.2872, 0.2424], ["H", "2i", 0.0396, 0.5476, 0.0768], ["H", "2i", 0.0756, 0.4933, 0.6796], ["H", "2i", 0.0801, 0.1982, 0.1041], ["H", "2i", 0.0987, 0.0662, 0.3452], ["H", "2i", 0.1228, 0.3241, 0.5112], ["H", "2i", 0.156, 0.208, 0.8579], ["H", "2i", 0.186, 0.8317, 0.5409], ["H", "2i", 0.257, 0.6244, 0.8189], ["H", "2i", 0.3401, 0.5946, 0.4967], ["H", "2i", 0.4193, 0.5919, 0.2589], ["H", "2i", 0.4418, 0.1851, 0.463], ["O", "2i", 0.2344, 0.7352, 0.7878], ["O", "2i", 0.3126, 0.042, 0.6696], ["O", "2i", 0.3242, 0.4304, 0.8882], ["N", "2i", 0.4308, 0.7241, 0.9677]], "relaxed_in": "r²SCAN+rVV10", "starting_structure": "a measured one from the Crystallography Open Database"}, "ground_state": {"method": "r²SCAN+rVV10", "program": "dft", "energy_above_hull_meV_per_atom": 221, "magnetic_order": "none"}, "notes_on_the_results": {"notes": ["By Löwdin's projections, N's p orbital along the axis of Vzz holds 1.56 electrons, and the two across it 1.18 each on average. These counts move charge from anions to cations, so they compare only between sites with like neighbours, and to about 0.03 electron. In our tests such counts followed large changes of a gradient, but not always those of about 10%.", "Where the asymmetry is near 1, Vzz's sign and axis say little.", "The remaining notes are on the crystal's structure and ground state.", "Its volume ends 6% smaller than in the measured structure from which it began. The calculation leaves out thermal and zero-point expansion."]}, "run_times": {"this_property": ["r²SCAN+rVV10 single point with electric field gradients (68 atoms, 60 k-points): 15 s on 16 vCPUs (AMD EPYC).", "r²SCAN+rVV10 single point (68 atoms, 60 k-points): 70 s on 16 vCPUs (Intel Xeon).", "Together these used 23 vCPU-minutes."]}}